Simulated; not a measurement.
{"formula": "Ca2Au3In4Si2", "space_group": "Cmmm", "property": "Bader charges", "method": {"name": "r²SCAN, with Bader's analysis of the density", "program": "our DFT code", "known_error": "In our tests on over 100 crystals, our DFT code's and VASP's mean charges of an element differed by 0.01 e in the median, and by about 0.3 e at most, in perchlorates, where our DFT code's match a calculation with all the electrons."}, "notes": ["Sites are numbered by element in the order of the structure's list, and are given only where an element's atoms differ by 0.05 e or more.", "A Bader charge is not an oxidation state: in a salt it's usually smaller, and in an alloy it also counts how the atoms share the space.", "Our own script averages the atoms' charges, and gives any maximum of the density on a bond between two like atoms of a non-metal or metalloid to those atoms.", "Electrons between the atoms, as in an electride, count as an atom's unless the density has a maximum there.", "The values leave out spin–orbit coupling."], "structure": {"cell": {"a": 4.332, "b": 25.831, "c": 4.474}, "sites": [["Ca", "4i", 0, 0.1828, 0], ["Au", "2a", 0, 0, 0], ["Au", "4j", 0, 0.3635, 0.5], ["In", "4i", 0, 0.4306, 0], ["In", "4j", 0, 0.0665, 0.5], ["Si", "4j", 0, 0.2709, 0.5]], "relaxed_in": "r²SCAN", "starting_structure": "a calculated one, made by putting other elements into a structure from the Materials Project or the Crystallography Open Database and relaxing it with the learned potential PET-OMat"}, "values": {"mean_charges_e": {"Ca": 1.45, "Au": -1.29, "In": 0.44, "Si": -0.39}, "charges_of_unlike_sites_e": {"Au1": -1.13, "Au2": -1.37}, "mean_basin_volumes_Å3": {"Ca": 14.9, "Au": 28.5, "In": 21.5, "Si": 24.4}}, "ground_state": {"method": "r²SCAN", "program": "our DFT code", "energy_above_hull_meV_per_atom": 39, "magnetic_order": "none"}, "run_times": {"this_property": ["Our DFT code, r²SCAN single point with Bader charges (11 atoms, 432 k-points): 14 s on 16 vCPUs (Intel Xeon)."]}}